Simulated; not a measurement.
{"formula": "Ca2Ga3Al5", "space_group": "Ibam", "property": "plasma frequency and Fermi velocity", "method": {"name": "r²SCAN", "program": "The DFT code and BoltzTraP2 26.3.1", "known_error": "In our tests on 28 metals, its plasma frequencies missed the measured ones by 13% in the median and were mostly too high, most of all in the magnets Fe and FeSn, at 1.7 and 2.6 times the measured."}, "notes": ["BoltzTraP2 interpolated the bands from 4508 irreducible k-points. The sums over the Fermi surface are at 300 K, without spin–orbit coupling. The plasma frequency is Drude's, unscreened. All electrons are taken to have one mean free path λ, which isn't calculated. Correlations that make electrons heavier are left out."], "values": {"plasma_frequency_eV": 3.82, "rms_fermi_velocity_1e5_m_per_s": 7.08, "resistivity_times_mean_free_path_1e-16_ohm_m2": 25.9, "lowest_plasma_frequency_eV": 2.55, "highest_plasma_frequency_eV": 4.64, "resistivity_times_mean_free_path_along_best_axis_1e-16_ohm_m2": 18.9, "resistivity_times_mean_free_path_along_worst_axis_1e-16_ohm_m2": 49.6}, "structure": {"cell": {"a": 10.907, "b": 12.199, "c": 6.088}, "sites": [["Ca", "8j", 0.2424, 0.1258, 0], ["Ga", "4a", 0, 0, 0.25], ["Ga", "8j", 0.1409, 0.3807, 0], ["Al", "4b", 0.5, 0, 0.25], ["Al", "8g", 0, 0.2617, 0.25], ["Al", "8j", 0.1313, 0.8719, 0]], "relaxed_in": "r²SCAN", "starting_structure": "a calculated one from the Alexandria database"}, "ground_state": {"method": "r²SCAN", "program": "dft", "energy_above_hull_meV_per_atom": 21, "magnetic_order": "none"}, "notes_on_the_results": {"notes": ["The plasma frequency is 4.64 eV along c, 3.98 along b and 2.55 along a, with a root mean square of 3.82. On their own k-mesh, these sums have 0.23 states per eV and atom at the Fermi level.", "The resistivity times λ is 18.9 × 10⁻¹⁶ Ω m² along c, 23.3 along b and 49.6 along a, with a harmonic mean of 25.9."]}, "run_times": {"this_property": ["r²SCAN single point with band energies, 13 runs (20 atoms, 144 k-points): from 20 s (bands at 51 k-points) to 94 s (bands at 1,502 k-points) on 16 vCPUs (AMD EPYC), summing to 12 min.", "BoltzTraP2, band interpolation and Boltzmann transport, 5 runs (20 atoms, 6 bands): from 2 s (51 irreducible k-points) to 17 s (1,718 irreducible k-points) on 4 vCPUs (Intel Xeon), summing to 32 s.", "BoltzTraP2, band interpolation and Boltzmann transport (20 atoms, 6 bands, 4,508 irreducible k-points): 62 s on 32 vCPUs (AMD EPYC).", "Together these used 3.9 vCPU-hours."]}}